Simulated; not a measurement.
{"conductor": "MoSi2 (C11b)", "boundary": "(104)[010] symmetric tilt boundary", "disorientation_deg": 63, "series": ["The resistance of grain boundaries in MoSi2 (C11b): symmetric tilt about [010]", "The resistance of grain boundaries in MoSi2 (C11b): twins by 180° about the boundary's normal", "The resistance of the (104)[010] symmetric tilt boundary in C11b conductors"], "method": "Landauer transmission at zero bias between two semi-infinite perfect crystals, from plane-wave PAW DFT in our DFT code, in r²SCAN, PBEsol and LAK (the meta-GGA of Lebeda, Aschebrock and Kümmel), all on one structure. The junction's potential comes from a slab of 269 atoms, with about 25 Å or more of each crystal, k-points that span 38 Å or more, a Gaussian smearing of 0.1 eV and no search for lower electronic states. The program then solved that slab again with Fermi–Dirac occupations at 300 K, on k-points that it chose for an error of 1% in the resistance (264 inequivalent ones in r²SCAN, where the table of runs counts the first run's). Each crystal's potential comes from a bulk run of its own. The plane waves fade out smoothly around 450 eV in r²SCAN, 300 eV in PBEsol and 570 eV in LAK. The conductance per area, G, is averaged over the electrons' energies at 300 K, with the atoms at rest, and is summed over 322 inequivalent k-points in r²SCAN, which the program refined. With G₁ and G₂ the perfect crystals' ballistic conductances, the specific resistance is 1/G − (1/G₁ + 1/G₂)/2, a formula that takes the arriving electrons' directions to be randomised. 1 fΩ m² is 10⁻¹⁵ Ω m².", "structure_found_by": "The clean boundary is flat, ordered and at 0 K. 1,087 trials on interatomic potentials, ranked by the learned potential PET-MAD, proposed its forms, at the crystal's own composition. r²SCAN relaxed the best in a periodic bicrystal, whose boundaries are about 13 Å apart, and this is the lowest that ended soundly, or the simplest that ties with it. It was then set between two perfect crystals at r²SCAN's lattice, which were held at the offset of that bicrystal's grains, and r²SCAN relaxed the 25 Å between them again, in a slab with about 7 Å or more of each.", "tests": "On 15 ordered grain boundaries in 11 conductors, 25 Å of each crystal in the slab changed the resistance by at most 0.5%. Relaxing a region about 10 Å thicker around each of those boundaries changed its resistance by at most 2%. As a second code, SIESTA with TBtrans repeated 200 of our smaller ordered boundaries in PBEsol, on the same structures and by the same formula. Of those, 95 had a guest, and 183 were drawn at random. It gave no result on 2 more. Our DFT code's whole resistance differed from SIESTA's by a median 1.3%, and by at most 20%.", "lab_check": "We found no usable measurement of the resistance of a boundary or fault in such a compound. On elemental metals' clean boundaries this method missed its lab check, as in earlier studies, since real polycrystals resisted up to several times as much.", "doubts": ["Some of these results are doubtful; see the notes after them."], "results": {"r²SCAN": {"specific_resistance_fOhm_m2": 13.8, "conductance_per_fOhm_m2": 0.04745, "perfect_crystal's_ballistic_conductance_per_fOhm_m2": 0.137, "percent_of_channels_reflected": 65.4, "program's_estimate_of_the_k_sum's_error_in_the_conductance_percent": 0.8}, "PBEsol": {"specific_resistance_fOhm_m2": 11.8, "conductance_per_fOhm_m2": 0.055, "perfect_crystal's_ballistic_conductance_per_fOhm_m2": 0.156, "percent_of_channels_reflected": 64.7, "program's_estimate_of_the_k_sum's_error_in_the_conductance_percent": 0.8}, "LAK": {"specific_resistance_fOhm_m2": 16.4, "conductance_per_fOhm_m2": 0.04039, "perfect_crystal's_ballistic_conductance_per_fOhm_m2": 0.12, "percent_of_channels_reflected": 66.3, "program's_estimate_of_the_k_sum's_error_in_the_conductance_percent": 0.8}}, "range_across_methods_as_percent_of_their_mean": 33.2, "resistivity_that_one_such_boundary_across_a_line_every_10_nm_would_add_uOhm_cm": {"r²SCAN": 138, "PBEsol": 118, "LAK": 164}, "copper_calculated_likewise": {"boundary": "Σ5 (210)[001] symmetric tilt boundary", "specific_resistance_fOhm_m2": {"r²SCAN": 0.142, "PBEsol": 0.14, "LAK": 0.146}, "this_boundary's_over_that": {"r²SCAN": 97, "PBEsol": 84, "LAK": 110}}, "the_boundary": {"about": "In r²SCAN, for the clean boundary in the periodic bicrystal. A bond joins unlike atoms within 3.28 Å. An atom is disturbed if its neighbours lie, as a root mean square, over a tenth of the shortest bond from their places in either grain.", "lattice_constants_A": [3.202, 3.202, 7.818], "energy_J_m2": 1.796, "excess_volume_A3_per_A2": 0.18, "repeat's_area_A2": 48.0, "the_boundary's_plane_is": "no mirror or glide plane", "disturbed_atoms_per_nm2": 31.2, "net_bonds_missing_per_nm2": 14.6, "shortest_distances_A": {"bicrystal": {"Mo–Mo": 2.99, "Mo–Si": 2.31, "Si–Si": 2.38}, "bulk": {"Mo–Mo": 3.2, "Mo–Si": 2.6, "Si–Si": 2.58}}}, "its_electrons": {"method": "r²SCAN", "percent_reflected_at_0.15_eV_below_the_Fermi_level_at_it_and_0.15_eV_above": [66, 66, 61], "least_and_most_Bader_charge_e": {"between_the_crystals": {"Si": [-0.18, 0.15], "Mo": [-0.03, 0.3]}, "in_the_lower_crystal": {"Mo": 0.15, "Si": -0.08}}}, "structure": {"repeat_in_the_plane_A": [[3.2018, 0.0, 0.0], [0.0, 15.0048, 0.0]], "lower_crystal": {"fills_the_heights_below_A": 0.256, "vectors_A": [[3.2018, 0.0, 0.0], [0.0, 15.0048, 0.0], [-1.6009, 6.136, 0.8341]], "atoms_A": [["Mo", 0.8, 9.84, 4.01], ["Si", 0.8, 11.205, 6.247], ["Si", 0.8, 12.547, 8.445]]}, "atoms_between_A": [["Si", 2.401, 13.269, 0.411], ["Mo", 0.8, 0.301, 0.681], ["Si", 2.401, 2.338, 0.937], ["Si", 0.8, 4.396, 1.236], ["Mo", 2.401, 6.442, 1.501], ["Si", 0.8, 8.481, 1.77], ["Si", 2.401, 10.545, 2.078], ["Mo", 0.8, 12.579, 2.354], ["Si", 2.401, 14.611, 2.62], ["Si", 0.8, 1.662, 2.922], ["Mo", 2.401, 3.702, 3.167], ["Si", 0.8, 5.745, 3.423], ["Si", 2.401, 7.815, 3.729], ["Mo", 0.8, 9.855, 4.005], ["Si", 2.401, 11.89, 4.291], ["Si", 0.8, 13.943, 4.613], ["Mo", 2.401, 0.966, 4.87], ["Si", 0.8, 3.004, 5.104], ["Si", 2.401, 5.073, 5.378], ["Mo", 0.8, 7.118, 5.643], ["Si", 2.401, 9.161, 5.931], ["Si", 0.8, 11.226, 6.262], ["Mo", 2.401, 13.26, 6.561], ["Si", 0.8, 0.28, 6.836], ["Si", 2.401, 2.335, 7.099], ["Mo", 0.8, 4.376, 7.289], ["Si", 2.401, 6.429, 7.553], ["Si", 0.8, 8.484, 7.889], ["Mo", 2.401, 10.52, 8.168], ["Si", 0.8, 12.534, 8.528], ["Si", 2.401, 14.589, 8.85], ["Mo", 0.8, 1.669, 9.1], ["Si", 2.401, 3.724, 9.229], ["Si", 0.8, 5.794, 9.458], ["Mo", 2.401, 7.79, 9.804], ["Si", 0.8, 9.809, 10.07], ["Si", 2.401, 11.873, 10.504], ["Mo", 0.8, 13.868, 10.796], ["Si", 2.401, 0.89, 10.988], ["Si", 0.8, 3.247, 11.229], ["Mo", 2.401, 5.18, 11.288], ["Si", 0.8, 7.075, 11.812], ["Si", 2.401, 9.058, 12.044], ["Mo", 0.8, 10.973, 12.296], ["Si", 0.8, 1.898, 13.184], ["Si", 2.401, 4.023, 13.275], ["Mo", 2.401, 14.987, 13.333], ["Si", 0.8, 13.114, 13.339], ["Si", 2.401, 10.514, 14.048], ["Si", 2.401, 6.456, 14.063], ["Mo", 0.8, 8.47, 14.104], ["Si", 0.8, 4.592, 14.997], ["Mo", 2.401, 2.483, 15.147], ["Si", 0.8, 0.455, 15.331], ["Si", 2.401, 13.39, 15.487], ["Mo", 0.8, 11.321, 15.764], ["Si", 2.401, 9.185, 16.082], ["Si", 0.8, 7.156, 16.37], ["Mo", 2.401, 5.159, 16.818], ["Si", 0.8, 3.133, 17.069], ["Si", 2.401, 1.069, 17.318], ["Mo", 0.8, 14.032, 17.504], ["Si", 2.401, 12.013, 17.75], ["Si", 0.8, 9.954, 18.053], ["Mo", 2.401, 7.917, 18.336], ["Si", 0.8, 5.894, 18.69], ["Si", 2.401, 3.811, 19.0], ["Mo", 0.8, 1.759, 19.242], ["Si", 2.401, 14.719, 19.465], ["Si", 0.8, 12.669, 19.749], ["Mo", 2.401, 10.634, 19.997], ["Si", 0.8, 8.606, 20.279], ["Si", 2.401, 6.55, 20.625], ["Mo", 0.8, 4.509, 20.908], ["Si", 2.401, 2.461, 21.169], ["Si", 0.8, 0.394, 21.453], ["Mo", 2.401, 13.36, 21.693], ["Si", 0.8, 11.329, 21.952], ["Si", 2.401, 9.276, 22.266], ["Mo", 0.8, 7.243, 22.538], ["Si", 2.401, 5.204, 22.828], ["Si", 0.8, 3.134, 23.129], ["Mo", 2.401, 1.09, 23.382], ["Si", 0.8, 14.056, 23.64], ["Si", 2.401, 12.0, 23.943], ["Mo", 0.8, 9.966, 24.197], ["Si", 2.401, 7.933, 24.479], ["Si", 0.8, 5.875, 24.792], ["Mo", 2.401, 3.832, 25.048]], "upper_crystal": {"fills_the_heights_above_A": 25.179, "vectors_A": [[-3.2018, 0.0, 0.0], [0.0, -15.0048, 0.0], [1.6009, -6.136, 0.8341]], "atoms_A": [["Mo", 2.401, 5.165, 16.705], ["Si", 2.401, 3.799, 18.943], ["Si", 2.401, 2.458, 21.141]]}}, "notes_on_the_results": {"doubts": ["In r²SCAN, PBEsol and LAK: a crystal has few channels. ", "In the transmission's longer slab r²SCAN leaves a force of 0.12 eV/Å on a relaxed atom."]}, "run_times": ["r²SCAN relaxation between two leads, in our DFT code (139 atoms): 15 s on one H200.", "r²SCAN transmission in our DFT code (269 atoms): 2,884 s on one H200.", "PBEsol transmission in our DFT code (269 atoms): 473 s on one H200.", "LAK transmission in our DFT code (269 atoms): 5,862 s on one H200."]}